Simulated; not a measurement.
{"formula": "CaInF5", "space_group": "C2/c", "property": "lattice thermal conductivity", "of": {"temperature_K": 300}, "method": {"name": "the phonons' Boltzmann equation with three-phonon, four-phonon and isotope scattering, and wave-like tunnelling between branches, on forces from r²SCAN", "program": "The DFT code, phono3py 4.13 and FourPhonon 1.3, with our own scripts for the force constants", "known_error": "In our tests near 300 K, some in PBEsol, crystals that were too anharmonic for this method or had imaginary modes came out at 0.3 to 4 times the measured value."}, "notes": ["The crystal is taken as perfectly ordered, and any mixing of its elements on one kind of site, as in a solid solution, would usually lower the conductivity, and greatly if their masses differ widely.", "An element's sites are numbered in the order in which the structure lists them.", "Wavevectors q are in the reciprocal axes of the conventional cell.", "The remaining notes are on the crystal's structure and ground state.", "The gap of a halide in r²SCAN is typically 25 to 35% too narrow, by our tests."], "caution": "Some of these results are doubtful; see the notes after them.", "values": {"conductivity_W_per_m_K": null}, "structure": {"cell": {"a": 9.325, "b": 6.735, "c": 7.945, "beta": 115.2}, "sites": [["Ca", "4e", 0, 0.4613, 0.25], ["In", "4a", 0, 0, 0], ["F", "4e", 0, 0.1044, 0.25], ["F", "8f", 0.0122, 0.3052, 0.9661], ["F", "8f", 0.2397, 0.025, 0.6255]], "relaxed_in": "r²SCAN", "starting_structure": "a calculated one, made by putting other elements into a structure from the Materials Project or the Crystallography Open Database and relaxing it with the learned potential PET-OMat"}, "ground_state": {"method": "r²SCAN", "program": "dft", "energy_above_hull_meV_per_atom": 32, "magnetic_order": "none"}, "notes_on_the_results": {"notes": ["The conductivity isn't settled, since at 300 K the calculated widths of its phonons are on average 10.3% of their frequencies, and we trust this perturbation theory only up to 8%. Without four-phonon scattering, whose calculated rates are unsure once they are so high, the mean width would be 6.1%. The fitted force constants give no imaginary phonon.", "The solution itself came to 1.57 W/(m K), as a mean over directions. That and the figures below may be far off, and count as no values. In our tests, crystals that were too anharmonic mostly came out at 0.4 to 0.9 times their measured conductivities, but CuI at 4 times. The force constants were fitted to the forces in 100 randomly displaced supercells, with Born charges found by perturbation theory with r²SCAN.", "By direction, the solution came to 2.01 W/(m K) along a, 1.20 along b and 1.39 along c, and its principal values are 1.20, 1.38 and 2.13. The lowest lies along b.", "The heat capacity is 2.23 MJ/(m³ K). In displacements as large as classical thermal motion's, the cubic forces are 21% of the harmonic ones. The strongest bonds set that figure, which says little of a loosely held atom. Over all the modes, most of which carry little heat, the phonons' widths are on average 10.3% of their frequencies, and would be 6.1% without four-phonon scattering. Four-phonon collisions make 34% of the scattering of those that carry the heat.", "Half of the heat is carried by phonons below 58 cm⁻¹, and nine tenths below 293, in a spectrum that reaches 622 and whose widest gap runs from 352 to 385. Half is carried by free paths of over 2.7 nm, in modes that hold 1.8% of the heat capacity. Half is carried by phonons that are faster than 2.7 km/s, and half by those that live longer than 0.90 ps. These medians follow whichever modes still carry the heat, so more scattering can raise them.", "By frequency, in steps of 50 cm⁻¹ from zero, the shares of the heat are 43, 27, 7, 5, 4, 5, 3, 0 and 2%, with 4% above 450. By branch, counted from the lowest at each wavevector, the first 6 carry 24, 20, 11, 4, 4 and 3%, and the other 36 together 35%.", "These are the 8 modes with the largest shares of the heat on this mesh of 630 wavevectors, each with its number of equivalent wavevectors, its frequency, speed and lifetime, and their joint share: branch 1 at q = (0, 1/9, 1/7), ×4, 25 cm⁻¹, 6.2 km/s, 6.1 ps, 4.2%; branch 2 at q = (0, 0, 1/7), ×2, 24 cm⁻¹, 6.9 km/s, 7.8 ps, 4.0%; branch 1 at q = (1/5, 1/9, −2/7), ×4, 28 cm⁻¹, 5.2 km/s, 5.4 ps, 2.3%; branch 2 at q = (1/5, 0, −1/7), ×2, 36 cm⁻¹, 4.9 km/s, 6.4 ps, 1.9%; branch 1 at q = (0, 2/9, 1/7), ×4, 29 cm⁻¹, 5.6 km/s, 3.4 ps, 1.6%; branch 2 at q = (1/5, 0, 0), ×2, 12 cm⁻¹, 1.5 km/s, 52 ps, 1.5%; branch 1 at q = (1/5, 0, −2/7), ×2, 27 cm⁻¹, 5.5 km/s, 5.5 ps, 1.4%; branch 2 at q = (1/5, 1/9, 0), ×4, 35 cm⁻¹, 5.5 km/s, 2.4 ps, 1.4%. The modes nearest Γ also stand for the longer waves that the mesh misses, so their shares, and those of the lowest frequencies, depend on the mesh. The four-phonon rates are sampled at random, so the lifetime and share of a mode that is scattered mostly that way can be far off.", "It would be 52% higher without four-phonon scattering, the same with one isotope of each element, and 1% lower by relaxation times, which treat every collision as resisting the flow. Tunnelling between modes gives 37% of it, or 0.59 W/(m K), which is left out of the shares of the heat above. Our own correction for the longest sound waves, which phono3py's mesh samples poorly, gives 6% of the conductivity. In grains of 100 nm, whose walls scatter every phonon, it is 1.47 W/(m K), or 94% as much. That includes 0.59 W/(m K) of tunnelling, which was calculated again with the walls' scattering added to the modes' widths. Of the heat in those grains, tunnelling aside, half is carried below 64 cm⁻¹ and nine tenths below 303, and the lowest three branches carry 50%. With tunnelling, the conductivity within such a grain is 1.85 W/(m K) along a, 1.16 along b and 1.32 along c. Tunnelling isn't calculated again for the mean values without four-phonon scattering and with one isotope of each element, but is held at 0.59 W/(m K).", "By the fitted force constants, the lowest optical mode at Γ is 45 cm⁻¹, with 100% of its kinetic energy on F (56% on F3 and 40% on F2); and the lowest mode of the waves that double the cell, at q = (1/2, 1/2, 0), is 23 cm⁻¹, with 100% of its kinetic energy on F (56% on F3 and 28% on F1). Under 40 cm⁻¹ the fit can be off by tens of cm⁻¹, and can hide a weak instability. A mode can be low because its atoms are heavy, so these shares needn't show which atom is held most loosely.", "At 300 K its phonons are strongly damped. Heat then also shifts their frequencies, which is left out, and can change the value by a third or more.", "A separate calculation of its harmonic spectrum, by frozen waves, found no imaginary mode at its own wavevectors."]}, "run_times": {"this_property": ["Drawing of randomly displaced supercells: 2 s on 4 vCPUs (AMD EPYC).", "r²SCAN single point, 22 runs: from 11 s (42 atoms, 4 k-points) to 20 s (42 atoms, 9 k-points) on 4 vCPUs (AMD EPYC), summing to 5.7 min.", "r²SCAN single point, 82 runs: from 7 s (56 atoms, 6 k-points) to 17 s (70 atoms, 2×2×2 k-mesh) on 16 vCPUs (AMD EPYC), summing to 14 min.", "r²SCAN DFPT permittivity and Born charges with their ground state (14 atoms, 48 k-points, further k-points of its own for the field's response): 9 s on 16 vCPUs (AMD EPYC).", "phono3py and FourPhonon, phonon Boltzmann transport with three-phonon scattering and randomly sampled four-phonon processes, after a fit of force constants to given forces (14 atoms, 630 three-phonon q-points): 9.5 min on 16 vCPUs (AMD EPYC).", "Together these used 6.8 vCPU-hours."]}}